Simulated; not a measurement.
{"formula": "MgO2", "space_group": "Pa-3", "property": "point defect", "of": {"defect": "F on O's site"}, "method": {"name": "DD-RSH-CAM supercell at one k-point, with the atoms held where r²SCAN left them after a search in PBEsol, and corrected for its size", "program": "VASP 6.6.1, with our DFT code for the band gap and the permittivities, and pydefect 0.10.1 for the correction", "known_error": "Seventeen donors' levels were 0.19 eV from measured ones on average, but the six deeper than 0.1 eV were 0.4 off and the worst 1.7."}, "notes": ["Charges from +1 to −1 were calculated, in a supercell of 96 atoms whose images lie 9.7 Å apart. There, at one mean-value k-point, away from Γ, VASP relaxed eight defect structures with PBEsol, and then, with r²SCAN, the best at each charge that the defect held. A relaxation stops, often at its first step in the second functional, once it is predicted to gain under 4 meV more in the first or 8 meV in the second, and that gain is counted. One that runs out of steps may have up to 50 meV left. The size correction (after Kumagai and Oba) uses a static permittivity of 6.3.", "Only the nearest neighbours are listed, so longer bonds may be left out.", "In our tests on nine oxides of Zn, Cd or main-group metals, DD-RSH-CAM's gap was always wider than the measured one, by 0.7 eV on average. So this gap may be too wide, and levels may lie nearer one edge or both than is given.", "The remaining notes are on the crystal's structure and ground state.", "The gap in r²SCAN is typically 20 to 30% too narrow, by our tests."], "caution": "Some of these results are doubtful; see the notes after them.", "values": {"host_band_gap_eV": 9.28, "stable_charges": [0, -1], "transition_levels": [{"charges": "0/-1", "above_valence_band_eV": 4.61, "below_conduction_band_eV": 4.67}]}, "structure": {"cell": {"a": 4.834}, "sites": [["Mg", "4a", 0, 0, 0], ["O", "8c", 0.4112, 0.4112, 0.4112]], "relaxed_in": "r²SCAN", "starting_structure": "a calculated one from the Materials Project"}, "ground_state": {"method": "r²SCAN", "program": "our DFT code", "energy_above_hull_meV_per_atom": 121, "magnetic_order": "none"}, "notes_on_the_results": {"notes": ["VASP then ran DD-RSH-CAM on three of the defect's structures and on the perfect cell, with the atoms held. Those are the states that were stable in r²SCAN or might become so, and the hybrid hasn't tested any other charge. The valence-band top is the perfect cell's highest level, moved by r²SCAN's step from its k-point to the true top, and the gap of 9.3 eV is DD-RSH-CAM's by our DFT code. DD-RSH-CAM's share of exact exchange falls from 100% at short range to 35% at long range, which is the inverse of the crystal's electronic permittivity, and is half way between at 0.3 Å.", "As the Fermi level rises through the gap, the defect's charge goes from 0 to −1. (0/−1) lies 4.61 eV above the valence-band top and 4.67 eV below the conduction-band bottom. No positive state was found to be stable in the gap.", "Counting from the valence-band top, the study from r²SCAN's energies, in HSE06's gap of 6.4 eV, has (0/−1) at 2.65 eV. That puts (0/−1) 3.70 eV below HSE06's conduction-band bottom.", "At a charge of 0, with one unpaired electron and 87% of the atoms' spin on one O, it has 3 Mg at 2.01 Å and 1 O at 2.19 Å, where O had 1 O at 1.49 Å and 3 Mg at 2.08 Å, and lies 0.3 Å off the site. At a charge of −1, it has 3 Mg at 1.95 Å, where O had 1 O at 1.49 Å and 3 Mg at 2.08 Å (of which 1 O is now 2.41 Å away), and lies 0.6 Å off the site.", "At a charge of 0, DD-RSH-CAM leaves a force of 1.5 eV/Å, net of any in the perfect cell, on an atom, so that state might gain up to some tenths of an eV by relaxing."]}, "run_times": {"this_property": ["Our DFT code, r²SCAN DFPT permittivity and Born charges with their ground state (12 atoms, 5×5×5 k-mesh, further k-points of its own for the field's response): 9 s on 4 vCPUs (AMD EPYC).", "Our DFT code, RPA@r²SCAN dielectric matrix at one q-point with its ground state (12 atoms, 4 k-points, 1,014 empty bands, 150 eV screening cutoff): 7 s on 16 vCPUs (AMD EPYC).", "Our DFT code, DD-RSH-CAM single point (12 atoms, 54 k-points): 13 s on 16 vCPUs (AMD EPYC).", "Our DFT code, DD-RSH-CAM's screened stand-in single point with band energies (12 atoms, 54 k-points, bands at 2 k-points): 16 s on 16 vCPUs (AMD EPYC).", "Our DFT code, r²SCAN single point (12 atoms, 5×5×5 k-mesh): 5 s on 4 vCPUs (AMD EPYC).", "Our DFT code, HSE06 single point with band energies (12 atoms, 54 k-points, bands at 2 k-points): 20 s on 16 vCPUs (AMD EPYC).", "Our DFT code, r²SCAN single point with band energies (12 atoms, 250 k-points, bands at 4 k-points): 7 s on 4 vCPUs (AMD EPYC).", "Our DFT code, r²SCAN DFPT Γ-point phonons, permittivity and Born charges with their ground state (12 atoms, 5×5×5 k-mesh, further k-points of its own for the field's response): 13 s on 16 vCPUs (AMD EPYC).", "pydefect, finite-size charge corrections, 9 runs: 1 to 3 s each on 4 vCPUs (AMD EPYC), summing to 18 s.", "Its runs, timed or not, include those on the perfect crystal, and the semilocal search for the defect's structures."]}}